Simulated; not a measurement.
{"series": "Capture at the levels of Fe_i in α-quartz SiO₂", "what_changes": "the charge", "about": "These values are gathered from the members' own records, and the series may have further members that aren't given here. A pair of members is compared in the methods that have both. The methods disagree on it if two put it in opposite orders, each by more than any stated margin, and it's otherwise too close to tell if one is within that margin. Signs are counted likewise. A percentage is null where the mean size is within the margin. Agreement between methods doesn't show that they're right.", "quantities": [{"quantity": "the level above the valence band, in eV", "methods_and_checks": ["DFT, in supercells of 120 to 224 sites, with the screened hybrid HSE06, r²SCAN with 1/ε∞ of exact exchange (DD-r²SCAN), the middle-range hybrid HISS and plain r²SCAN. Each has its own band edges and its own curves, along the line between the two charges' minima. A small v is a vacancy. HSE06's levels passed their lab check, missing 55 measured ones, mostly in Si, Ge and GaN, by 0.13 eV on average (10% of the gap), while HISS's and r²SCAN's failed it. HSE06's differences within a host missed by 0.14 eV, nearly their own mean size, its only three in oxides were about 0.4 eV too shallow, and no gate oxide or silicon nitride was checked."], "members": [{"member": "(+2/+1)", "note": "Its own record has further notes.", "HSE06": 3.7, "DD-r²SCAN": 5.8, "HISS": 4.38, "r²SCAN": 2.6}, {"member": "(0/-1)", "note": "Its own record has further notes.", "HSE06": 6.61, "HISS": 7.47, "r²SCAN": 5.49}], "agreement": {"margin": 0.03, "all methods": {"on_each_member's_sign": {"agree": 2, "disagree": 0}, "on_each_pair's_order": {"agree": 1, "disagree": 0}}, "HISS against HSE06": {"on_each_member's_sign": {"agree": 2, "disagree": 0}, "on_each_pair's_order": {"agree": 1, "disagree": 0}, "mean_difference": 0.77, "mean_absolute_difference_as_percent_of_the_mean_size": 14.9, "mean_absolute_difference_in_changes_between_members_as_percent_of_their_mean_size": 6.2}, "r²SCAN against HSE06": {"on_each_member's_sign": {"agree": 2, "disagree": 0}, "on_each_pair's_order": {"agree": 1, "disagree": 0}, "mean_difference": -1.11, "mean_absolute_difference_as_percent_of_the_mean_size": 21.5, "mean_absolute_difference_in_changes_between_members_as_percent_of_their_mean_size": 0.7}}}, {"quantity": "the mean of the two charges' relaxation energies, in eV", "methods_and_checks": ["DFT, in supercells of 120 to 224 sites, with the screened hybrid HSE06, r²SCAN with 1/ε∞ of exact exchange (DD-r²SCAN), the middle-range hybrid HISS and plain r²SCAN. Each has its own band edges and its own curves, along the line between the two charges' minima. A small v is a vacancy. These missed their lab check: 20 in HSE06, mostly in GaN, were too large by 0.17 eV on average (53% of their mean), as an offset and not a factor, though changes within a host were good to 28%."], "members": [{"member": "(+2/+1)", "note": "Its own record has further notes.", "HSE06": 1.13, "DD-r²SCAN": 1.2, "HISS": 1.17, "r²SCAN": 1.11}, {"member": "(0/-1)", "note": "Its own record has further notes.", "HSE06": 1.32, "HISS": 1.27, "r²SCAN": 1.31}], "agreement": {"margin": 0.03, "all methods": {"on_each_member's_sign": {"agree": 2, "disagree": 0}, "on_each_pair's_order": {"agree": 1, "disagree": 0}}, "HISS against HSE06": {"on_each_member's_sign": {"agree": 2, "disagree": 0}, "on_each_pair's_order": {"agree": 1, "disagree": 0}, "mean_difference": -0.005, "mean_absolute_difference_as_percent_of_the_mean_size": 3.7, "mean_absolute_difference_in_changes_between_members_as_percent_of_their_mean_size": 47.4}, "r²SCAN against HSE06": {"on_each_member's_sign": {"agree": 2, "disagree": 0}, "on_each_pair's_order": {"agree": 1, "disagree": 0}, "mean_difference": -0.015, "mean_absolute_difference_as_percent_of_the_mean_size": 1.2, "mean_absolute_difference_in_changes_between_members_as_percent_of_their_mean_size": 5.3}}}]}